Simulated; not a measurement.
{"formula": "TiAsTe", "space_group": "Immm", "property": "Seebeck coefficient against doping and temperature", "of": {"carriers": "holes"}, "method": {"name": "Boltzmann equation at a constant relaxation time, on HSE06's bands with spin–orbit coupling, as our own script fitted them to its levels and r²SCAN's", "program": "The DFT code and BoltzTraP2 26.3.1", "known_error": "In our tests on five undoped semimetals at 300 K, it had the wrong sign in two, and missed the measured coefficients by 8 to 79 μV/K, while it gave another, Fe₂VAl, a false gap of about 1 eV. In later tests with the DFT code on ScAs and WSi₂, whose bands overlap by over 1 eV, it had the right signs, and missed their small coefficients by up to 7 μV/K. Our only test on a doped crystal whose bands overlap by over 0.1 eV in r²SCAN was Cu₃SbSe₄, which is really a semiconductor, and there it missed measured coefficients by up to 370 μV/K."}, "notes": ["BoltzTraP2 interpolated the bands from 495 k-points that symmetry leaves distinct, and misses further points near the edges by about 3 meV.", "Each mass is that of one parabolic band with as many holes and the same conductivity or Seebeck coefficient. Those are of the holes alone, and count the undoped crystal's own among them.", "The values without an axis are for grains of all orientations side by side.", "While one sign of carrier conducts, the coefficient depends on how the relaxation time changes with energy, and not on its length. The second set of values has scattering in proportion to the density of states, which in doped crystals missed measurements by more, nearly always falling short, and sometimes had the wrong sign. Among undoped semimetals it had the measured sign in CoSi, NbP, NbAs, TaAs and ScAs, but on r²SCAN's bands not in Fe₂VAl.", "Doping only moves the Fermi level in the static crystal's bands, which is crude at 10²¹ per cm³. Phonon drag and polarons are left out, and whether the crystal can be so doped or so heated isn't calculated."], "caution": "Some of these results are doubtful; see the notes after them.", "structure": {"cell": {"a": 3.597, "b": 5.266, "c": 12.853}, "sites": [["Ti", "4i", 0, 0, 0.3823], ["As", "4g", 0, 0.2469, 0], ["Te", "4j", 0.5, 0, 0.2107]], "relaxed_in": "r²SCAN", "starting_structure": "a measured one from the Crystallography Open Database"}, "values": {"net_doping_per_cm3": [1e+18, 1e+19, 1e+20, 1e+21], "seebeck_coefficient_microvolt_per_K": {"300 K": [12, 12, 15, 20], "600 K": [13, 13, 20, 42], "900 K": [4, 5, 14, 56]}, "seebeck_coefficient_with_scattering_by_density_of_states_microvolt_per_K": {"300 K": [-21, -20, -13, -5], "600 K": [-34, -33, -29, -10], "900 K": [-34, -34, -34, -20]}, "seebeck_coefficient_by_axis_microvolt_per_K": {"a": {"300 K": [12, 12, 16, 12], "600 K": [10, 11, 18, 36], "900 K": [6, 7, 15, 54]}, "b": {"300 K": [2, 3, 8, 25], "600 K": [-1, 0, 10, 50], "900 K": [-30, -28, -13, 59]}, "c": {"300 K": [18, 18, 19, 28], "600 K": [26, 26, 31, 47], "900 K": [24, 25, 32, 55]}}, "conductivity_over_relaxation_time_1e18_per_ohm_m_s": {"300 K": [34, 35, 36, 57], "600 K": [37, 37, 38, 57], "900 K": [42, 42, 42, 57]}, "conductivity_over_relaxation_time_by_axis_1e18_per_ohm_m_s": {"a": {"300 K": [54, 54, 57, 84], "600 K": [58, 58, 60, 83], "900 K": [64, 64, 65, 85]}, "b": {"300 K": [18, 18, 19, 31], "600 K": [20, 20, 20, 31], "900 K": [24, 24, 24, 32]}, "c": {"300 K": [31, 31, 33, 56], "600 K": [33, 33, 34, 55], "900 K": [36, 36, 37, 54]}}, "undoped_seebeck_coefficient_microvolt_per_K": {"300 K": 12, "600 K": 13, "900 K": 4}, "undoped_seebeck_coefficient_with_scattering_by_density_of_states_microvolt_per_K": {"300 K": -21, "600 K": -34, "900 K": -34}, "undoped_seebeck_coefficient_by_axis_microvolt_per_K": {"a": {"300 K": 12, "600 K": 10, "900 K": 6}, "b": {"300 K": 2, "600 K": -1, "900 K": -30}, "c": {"300 K": 18, "600 K": 25, "900 K": 24}}, "undoped_conductivity_over_relaxation_time_1e18_per_ohm_m_s": {"300 K": 34, "600 K": 37, "900 K": 42}, "undoped_conductivity_over_relaxation_time_by_axis_1e18_per_ohm_m_s": {"a": {"300 K": 54, "600 K": 58, "900 K": 64}, "b": {"300 K": 18, "600 K": 20, "900 K": 24}, "c": {"300 K": 31, "600 K": 33, "900 K": 36}}, "undoped_carriers_of_each_sign_per_cm3": {"300 K": 1.6e+20, "600 K": 2e+20, "900 K": 2.7e+20}, "fermi_level_below_the_valence_band_top_eV": {"300 K": [0.1, 0.1, 0.12, 0.29], "600 K": [0.09, 0.09, 0.11, 0.28], "900 K": [0.08, 0.08, 0.1, 0.26]}, "conductivity_mass_in_electron_masses": {"300 K": [0.33, 0.33, 0.34, 0.5], "600 K": [0.37, 0.37, 0.38, 0.53], "900 K": [0.44, 0.44, 0.45, 0.59]}, "seebeck_mass_in_electron_masses": {"300 K": [1.1, 1.1, 1.1, 0.76], "600 K": [1.0, 1.0, 1.0, 0.99], "900 K": [1.1, 1.1, 1.1, 1.1]}, "highest_power_factor_over_relaxation_time_1e10_W_per_m_K2_s": {"300 K": 2.3, "600 K": 10, "900 K": 18}, "doping_at_that_power_factor_per_cm3": {"300 K": 8e+20, "600 K": 1e+21, "900 K": 1e+21}, "seebeck_coefficient_at_that_power_factor_microvolt_per_K": {"300 K": 21, "600 K": 42, "900 K": 56}, "overlap_of_these_bands_eV": 0.26}, "ground_state": {"method": "r²SCAN", "program": "dft", "energy_above_hull_meV_per_atom": 14, "magnetic_order": "none"}, "notes_on_the_results": {"notes": ["The bands are r²SCAN's, corrected by a fit to HSE06's own levels at 67 k-points. Near the edges the fit misses a point that is left out of it by about 10 meV, on average.", "The bands have an overlap of 0.26 eV, against an overlap of 0.29 eV in r²SCAN with spin–orbit coupling. A narrow gap or an overlap can change much with the method, and these results with it. HSE06 was made self-consistent on a thin k-mesh, which can widen a narrow gap by about 0.05 eV.", "Within 0.3 eV of their top, the valence bands have maxima at a point near k = (0.12, 0.21, 1) (4 valleys) and at the zone-boundary point k = (0, 0, 1) (one valley, 0.02 eV lower). Here k is in the reciprocal axes of the conventional cell. Valleys with a barrier of under 15 meV between them count as one.", "If the real crystal has a gap, even HSE06 may leave it too narrow or closed, since the structure was relaxed without one, which can move the bonds that set it.", "The undoped crystal's own electrons and holes change the coefficient by 10 μV/K or more up to 10²⁰ per cm³ at 300 K, up to 10²¹ at 600 K and up to 10²¹ at 900 K, and the second set's often at heavier doping and lower temperature too. Those values hang on the overlap, and on giving electrons and holes the same relaxation time.", "The undoped values hang on the overlap, and the coefficient above all on the assumption that electrons and holes have the same relaxation time. At 300, 600 and 900 K the two sets disagree even in its sign, so the bands alone don't settle it.", "The highest power factor is sought among the dopings of 10¹⁷ to 10²¹ per cm³ that give the coefficient the carriers' own sign, and leave the Fermi level within 0.5 eV of the overlap. At 600 and 900 K it is still rising at one of those limits. At 300, 600 and 900 K its coefficient is under 100 μV/K in size, so the carriers' own conduction of heat would leave a poor thermoelectric."]}, "run_times": {"this_property": ["r²SCAN+SOC single point with band energies, 7 runs (6 atoms, 480 k-points): from 15 s (bands at 12 k-points) to 29 s (bands at 132 k-points) on 16 vCPUs (AMD EPYC), summing to 2.7 min.", "Gaussian-process model of a hybrid's correction to the bands, 4 runs: 2 to 3 s each on 4 vCPUs (AMD EPYC), summing to 9 s.", "HSE06+SOC single point with band energies, 3 runs (6 atoms, 40 k-points, light settings): from 66 s (bands at 17 k-points) to 75 s (bands at 21 k-points) on 16 vCPUs (AMD EPYC), summing to 3.5 min.", "BoltzTraP2, band interpolation and Boltzmann transport (6 atoms, 8 bands, 495 irreducible k-points): 10 s on 4 vCPUs (AMD EPYC).", "BoltzTraP2, band interpolation and search for valleys (6 atoms, 8 bands, 495 irreducible k-points): 7 s on 4 vCPUs (AMD EPYC).", "Together these used 1.7 vCPU-hours."]}}